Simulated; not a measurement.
{"formula": "Sr3PN", "space_group": "Pm-3m", "property": "large polarons", "method": {"name": "r²SCAN+rVV10, by Fröhlich's model and Feynman's solution of it, from the band masses, the Born charges and the vibrations at Γ, with the response to a field in r²SCAN", "program": "dft", "known_error": "In our tests on six simple semiconductors and halides, the electrons' coupling lay within 20% of the value that follows from measurements in five (listed by Devreese, arXiv:cond-mat/0004497) and was half of it in CuCl (whose measured phonon we took from memory), and holes, edges of d or f bands and compounds of Pb, Bi or Po weren't tested."}, "notes": ["Masses are in electron masses, at the polar phonons' energy from each band edge, and α is the Fröhlich coupling. The model leaves out short-range forces, which can trap a carrier whatever its α."], "caution": "Some of these results are doubtful; see the notes after them.", "values": {"electron_frohlich_coupling": 1.46, "electron_polaron_binding_meV": 52, "electron_polaron_mass_m_e": 0.46, "hole_frohlich_coupling": 1.63, "hole_polaron_binding_meV": 58, "hole_polaron_mass_m_e": 0.66, "mean_longitudinal_polar_phonon_meV": 35}, "structure": {"cell": {"a": 5.03}, "sites": [["Sr", "3c", 0, 0.5, 0.5], ["P", "1a", 0, 0, 0], ["N", "1b", 0.5, 0.5, 0.5]], "relaxed_in": "r²SCAN+rVV10", "starting_structure": "a calculated one from the Materials Project"}, "ground_state": {"method": "r²SCAN+rVV10", "program": "dft", "energy_above_hull_meV_per_atom": 61, "magnetic_order": "none"}, "notes_on_the_results": {"notes": ["ε∞ is 7.34 and ε₀ is 73.5, and 1/ε∞ − 1/ε₀, as a mean over directions, is 0.123. The longitudinal polar modes that screen most lie between 19 and 51 meV.", "Electrons, at Γ: the conductivity mass is 0.35, and α uses ⟨√m⟩² = 0.35, over 2 bands. Summed over the polar modes, α is 1.46, and with a mean phonon of 35 meV the length √(ħ/2mω) is 17.8 Å. The polaron is bound by 52.0 meV, and its mass is 0.46.", "Holes, at Γ: the conductivity mass is 0.49, and α uses ⟨√m⟩² = 0.43, over 3 bands. Summed over the polar modes, α is 1.63, and with a mean phonon of 35 meV the length √(ħ/2mω) is 15.9 Å. The polaron is bound by 58.2 meV, and its mass is 0.66. The bands' mixing, which is left out, would make the polaron heavier. By direction and band, the masses run from about 0.19 to 0.65 or more, so one mass stands for them only roughly.", "With so narrow a calculated gap, ε∞ and a light band's mass can be far off, and the polarons' values with them.", "The remaining notes are on the crystal's structure and ground state.", "The crystal lies 61 meV per atom above another structure of this formula, one from our own calculations in space group Pnma.", "At its size, the gap in r²SCAN+rVV10 is typically 20 to 40% too narrow, by our tests, and can be under half the real one."]}, "run_times": {"this_property": ["r²SCAN+rVV10 finite-difference Γ-point phonons with their ground state, 2 runs (5 atoms): 30 s (500 k-points) and 52 s (1,372 k-points) on 16 vCPUs (Intel Xeon).", "r²SCAN DFPT permittivity and Born charges with their ground state (5 atoms, 500 k-points, further k-points of its own for the field's response): 21 s on 16 vCPUs (Intel Xeon).", "r²SCAN+rVV10 single point with band energies (5 atoms, 256 k-points, bands at 49 k-points): 8 s on 4 vCPUs (Intel Xeon).", "Together these used 28 vCPU-minutes."]}}